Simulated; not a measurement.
{"formula": "RbSmO2", "space_group": "R-3m", "property": "point defect", "of": {"defect": "Mg on Sm's site"}, "method": {"name": "HSE06 supercell at one k-point, with the atoms held where r²SCAN left them after a search in PBEsol, and corrected for its size", "program": "VASP 6.6.1, with our DFT code for the band gap and the permittivities, and pydefect 0.10.1 for the correction", "known_error": "Only two deep acceptors' levels were checked, which were 0.06 and 0.13 eV deeper than measured; it binds localised holes less deeply than our study in r²SCAN, by up to 2 eV in the widest gaps."}, "notes": ["Charges from +3 to −1 were calculated, in a supercell of 48 atoms whose images lie 9.9 Å apart. There, at one mean-value k-point, away from Γ, VASP relaxed 14 defect structures with PBEsol, and then, with r²SCAN, the best at each charge that the defect held. A relaxation stops, often at its first step in the second functional, once it is predicted to gain under 4 meV more in the first or 8 meV in the second, and that gain is counted. One that runs out of steps may have up to 50 meV left. The size correction (after Kumagai and Oba) uses a static permittivity of 10.3 to 19.0 by axis.", "This Mg has no valence electron left to give once the defect's charge is −1, so at +1 the further holes are on the host's atoms. Only the nearest neighbours are listed, so longer bonds may be left out.", "The remaining notes are on the crystal's structure and ground state.", "Sm is calculated as trivalent, with its 4f electrons held in the core, so their moment and levels are left out. Its PAW file is pslibrary's, regenerated with an added f projector that was set by agreement with VASP.", "Sm's empty 4f level may really lie below the conduction band, and narrow the gap.", "The gap in r²SCAN is usually too narrow, unless a real 4f level lies inside it."], "caution": "Some of these results are doubtful; see the notes after them.", "structure": {"cell": {"a": 3.582, "c": 19.619}, "sites": [["Rb", "3a", 0, 0, 0], ["Sm", "3b", 0, 0, 0.5], ["O", "6c", 0, 0, 0.2267]], "relaxed_in": "r²SCAN", "starting_structure": "a measured one from the Crystallography Open Database"}, "values": {"host_band_gap_eV": 4.93, "stable_charges": [2, 1, -1], "transition_levels": [{"charges": "+2/+1", "above_valence_band_eV": 0.75, "below_conduction_band_eV": 4.18}, {"charges": "+1/-1", "above_valence_band_eV": 1.13, "below_conduction_band_eV": 3.8}]}, "ground_state": {"method": "r²SCAN", "program": "our DFT code", "energy_above_hull_meV_per_atom": 0, "magnetic_order_without_4f_moments": "none"}, "notes_on_the_results": {"notes": ["VASP then ran HSE06 on five of the defect's structures and on the perfect cell, with the atoms held. Those are the states that were stable in r²SCAN or might become so, and the hybrid hasn't tested any other charge. The valence-band top is the perfect cell's highest level, moved by r²SCAN's step from its k-point to the true top, and the gap of 4.9 eV is HSE06's by our DFT code. The 4f electrons of Sm are held in the core, so any band edge, level or trapping that they would bring is left out.", "As the Fermi level rises through the gap, the defect's charge goes from +2 to +1, then −1. (+2/+1) lies 0.75 eV above the valence-band top and 4.18 eV below the conduction-band bottom. (+1/−1) lies 1.13 eV above the valence-band top and 3.80 eV below the conduction-band bottom. It takes more than one electron at once (negative U), and there the charge 0 lies 0.17 eV higher.", "Counting from the valence-band top, the study from r²SCAN's energies, in the same gap, has (+2/0) unsettled at 0.74 eV; (0/−1) at 1.27 eV. That study's energy at a charge of 0 isn't plain r²SCAN's, whose self-interaction tends to spread a carrier. The trapped hole's energy is taken from its orbital, as calculated in the same structure without that carrier.", "At a charge of −1, it has 6 O at 2.29 to 2.37 Å, where Sm had 6 O at 2.38 Å. At a charge of +1, it has 5 O at 2.04 to 2.39 Å, where Sm had 6 O at 2.38 Å (of which 1 O is now 2.62 Å away), and lies 0.4 Å off the site, and 2 O atoms have moved 0.8 Å towards the defect's site, and two O have formed a bond of 1.56 Å. At a charge of +2, with one unpaired electron and 63% of the atoms' spin on one O, it has 4 O at 1.98 to 2.02 Å, where Sm had 6 O at 2.38 Å (of which 2 O are now 2.82 to 2.92 Å away), and lies 0.6 Å off the site, and one O atom has moved 1.9 Å off its site, and two O have formed a bond of 1.46 Å.", "At a charge of +1, HSE06 leaves a force of 0.7 eV/Å, net of any in the perfect cell, on an atom, so that state might gain up to some tenths of an eV by relaxing. With self-interaction taken out, the study in r²SCAN traps a hole 1.27 eV from the valence-band top, at a charge of 0. Methods can differ by half an eV or more on such a carrier, even on one structure.", "HSE06 often makes so wide a gap too narrow, by a few tenths of an eV or, in the widest, by over 2 eV, so levels may lie further from one edge or both than is given, and one just inside the true gap may be missed.", "Another form of this crystal is 1 meV per atom lower, so this one may be unstable to a distortion that this supercell can't hold."]}, "run_times": {"this_property": ["Our DFT code, r²SCAN single point (4 atoms, 196 k-points): 5 s on 4 vCPUs (Intel Xeon).", "Our DFT code, HSE06 single point with band energies (4 atoms, 81 k-points, bands at 3 k-points): 22 s on 16 vCPUs (Intel Xeon).", "Our DFT code, r²SCAN single point with band energies (4 atoms, 256 k-points, bands at 4 k-points): 4 s on 4 vCPUs (Intel Xeon).", "Our DFT code, r²SCAN DFPT Γ-point phonons, permittivity and Born charges with their ground state (4 atoms, 196 k-points, 256-point k-mesh for the field's response in a reduced basis, 672-point k-mesh for the sum of the electric susceptibility): 3.6 min on 4 vCPUs (Intel Xeon).", "pydefect, finite-size charge corrections, 25 runs: 2 s each on 4 vCPUs (Intel Xeon), summing to 50 s.", "Its runs, timed or not, include those on the perfect crystal, and the semilocal search for the defect's structures."]}}